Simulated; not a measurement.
{"formula": "Sc8GaC4", "space_group": "I4/m", "property": "a calculation that gave no result", "of": {"calculation": "magnetocrystalline anisotropy", "settings": {"functional": "r2SCAN", "self-consistent": false}}, "method": {"name": "magnetocrystalline anisotropy, for the crystal as relaxed in r²SCAN", "program": "dft"}, "caution": "The crystal's structure or ground state is in some doubt; see the notes after the results.", "structure": {"cell": {"a": 11.43, "c": 3.392}, "sites": [["Sc", "8h", 0.0442, 0.3411, 0], ["Sc", "8h", 0.3132, 0.3522, 0], ["Ga", "2a", 0, 0, 0], ["C", "8h", 0.1533, 0.6759, 0]], "relaxed_in": "r²SCAN", "starting_structure": "a calculated one from the Alexandria database"}, "ground_state": {"method": "r²SCAN", "program": "dft", "energy_above_hull_meV_per_atom": 110, "magnetic_order": "ferromagnetic"}, "notes_on_the_results": {"notes": ["The anisotropy is not settled, since the spins' response to spin–orbit coupling could not be solved.", "The remaining notes are on the crystal's structure and ground state.", "DFT often gives a metal weak moments that the real one lacks, so this one's may not be real."]}, "run_times": {"this_calculation": ["r²SCAN single point with force-theorem magnetic anisotropy, stopped by an error (13 atoms, 192 k-points, spin-polarised): 30 s on 16 vCPUs (AMD EPYC)."]}}